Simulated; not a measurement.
{"formula": "Cs2AgCrBr6", "space_group": "Fm-3m", "property": "Bader charges", "method": {"name": "r²SCAN+U+rVV10 (U = 1 eV on Cr), with Bader's analysis of the density", "program": "our DFT code", "known_error": "In our tests on over 100 crystals, our DFT code's and VASP's mean charges of an element differed by 0.01 e in the median, and by about 0.3 e at most, in perchlorates, where our DFT code's match a calculation with all the electrons."}, "notes": ["A Bader charge is not an oxidation state: in a salt it's usually smaller, and in an alloy it also counts how the atoms share the space.", "Our own script averages the atoms' charges, and gives any maximum of the density on a bond between two like atoms of a non-metal or metalloid to those atoms.", "The remaining notes are on the crystal's structure and ground state.", "In our tests on five chlorides and bromides, the gap in r²SCAN with a U was up to 1.5 eV too narrow.", "r²SCAN+U+rVV10 can choose the wrong magnetic order, or give one to a crystal that really has none."], "structure": {"cell": {"a": 10.682}, "sites": [["Cs", "8c", 0.25, 0.25, 0.25], ["Ag", "4a", 0, 0, 0], ["Cr", "4b", 0.5, 0.5, 0.5], ["Br", "24e", 0.2625, 0, 0]], "relaxed_in": "r²SCAN+U+rVV10 (U = 1 eV on Cr)", "starting_structure": "a calculated one from the Alexandria database"}, "values": {"mean_charges_e": {"Cs": 0.85, "Ag": 0.6, "Cr": 1.48, "Br": -0.63}, "mean_basin_volumes_Å3": {"Cs": 36.3, "Ag": 18.9, "Cr": 10.4, "Br": 33.8}}, "ground_state": {"method": "r²SCAN+U+rVV10", "program": "our DFT code", "energy_above_hull_meV_per_atom": 3, "magnetic_order": "antiferromagnetic"}, "run_times": {"this_property": ["Our DFT code, r²SCAN+U+rVV10 single point with Bader charges (20 atoms, 64 k-points, spin-polarised): 35 s on 16 vCPUs (Intel Xeon)."]}}